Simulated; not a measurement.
{"formula": "Sr5Zr3F22", "space_group": "P2_12_12", "property": "piezoelectric response", "method": {"name": "r²SCAN, from the Berry phases and stresses of strained cells, the Born charges and the vibrations at Γ, at 0 K", "program": "dft", "known_error": "In our tests of r²SCAN on three crystals like wurtzite, d₃₃ was 2 to 20% from the measured one, and a soft crystal's coefficients, or those whose electrons' and atoms' parts largely cancel, can be much further off."}, "notes": ["The coefficients are the independent ones of one domain, in Voigt's notation, with x along a and y in the plane of a and b. e is for a held strain, and d for a free crystal. Both change sign in the inverted crystal.", "The remaining notes are on the crystal's structure and ground state.", "The gap of a halide in r²SCAN is typically 25 to 35% too narrow, by our tests."], "values": {"largest_longitudinal_e_C_per_m2": 0.02, "largest_longitudinal_d_pC_per_N": 0.2, "largest_shear_d_pC_per_N": 3.0, "size_of_hydrostatic_d_pC_per_N": 0.0, "largest_longitudinal_g_mV_m_per_N": 2.7, "largest_thickness_coupling_k2_percent": 0.0, "largest_shear_thickness_coupling_k2_percent": 0.1, "largest_clamped_film_e31f_C_per_m2": 0.1, "largest_harvesting_figure_GPa": 0.11, "e_C_per_m2": {"e14": 0.0, "e25": -0.1, "e36": 0.06}, "d_pC_per_N": {"d14": -0.1, "d25": -3.0, "d36": 1.8}, "elastic_constants_GPa": {"C11": 152, "C12": 55.7, "C13": 60.7, "C22": 117, "C23": 61.8, "C33": 94.0, "C44": 55.2, "C55": 32.9, "C66": 35.2}}, "structure": {"cell": {"a": 7.643, "b": 10.334, "c": 10.256}, "sites": [["Sr", "2a", 0, 0, 0.0216], ["Sr", "2a", 0, 0, 0.461], ["Sr", "2b", 0, 0.5, 0.9371], ["Sr", "4c", 0.2358, 0.7058, 0.2529], ["Zr", "2b", 0, 0.5, 0.5386], ["Zr", "4c", 0.2463, 0.788, 0.7751], ["F", "4c", 0.0112, 0.7987, 0.8759], ["F", "4c", 0.0281, 0.3425, 0.1237], ["F", "4c", 0.0639, 0.158, 0.2923], ["F", "4c", 0.0672, 0.8471, 0.635], ["F", "4c", 0.088, 0.3895, 0.3702], ["F", "4c", 0.0906, 0.6104, 0.7073], ["F", "4c", 0.2121, 0.3916, 0.6005], ["F", "4c", 0.2139, 0.6069, 0.4735], ["F", "4c", 0.2163, 0.9832, 0.8313], ["F", "4c", 0.2369, 0.8873, 0.1143], ["F", "4c", 0.2409, 0.1541, 0.0737]], "relaxed_in": "r²SCAN", "starting_structure": "a measured one from the Crystallography Open Database"}, "ground_state": {"method": "r²SCAN", "program": "dft", "energy_above_hull_meV_per_atom": 0, "magnetic_order": "none"}, "notes_on_the_results": {"notes": ["The longitudinal e is largest in size along (x, y, z) = (0.58, 0.58, 0.58), at −0.02 C/m². Of that, 0.00 comes from the electrons with the atoms held, and −0.02 from the atoms' shifts.", "A plate's most nearly longitudinal thickness vibration has a coupling k² of under 0.1%, however the plate is cut. A shear thickness vibration's k² is up to 0.1%, with the normal along (x, y, z) = (0.67, 0.61, 0.43). Its motion is along (x, y, z) = (0.04, −0.63, 0.78), with an e of 0.04 C/m² in size and a stiffness at zero field of 29.1 GPa. The static permittivity along that normal is 10.4.", "In a film that its substrate holds in the plane, the transverse coefficient e₃₁,f, which is the charge on its faces for a stretch in the plane, is up to 0.10 C/m² in size, with the film's normal along b. With that normal, e₃₁,f is −0.10 C/m² for a stretch along (x, y, z) = (0.71, 0.00, 0.71), against +0.10 for one across that. Of the −0.10, 0.00 comes from the electrons with the atoms held, and −0.10 from the atoms' shifts, to which the vibration at 404 cm⁻¹ (92% F, by kinetic energy) gives −0.10. The harvesting figure e₃₁,f²/ε is up to 0.11 GPa, with the normal along b, where the film's relative permittivity is 9.8.", "In size, the largest longitudinal d is 0.2 pC/N, along (x, y, z) = (0.58, 0.58, 0.58). The largest voltage coefficient g of a plate with electrodes on its faces, which is d over the free crystal's permittivity, both along its normal, is 2.7 mV m/N, along (x, y, z) = (0.58, 0.58, 0.57). The largest shear coefficient of any cut is 3.0 pC/N in size, with the field along b, and the shear in the plane normal to the field. The crystal isn't polar, so an equal pressure on all sides gives no polarisation."]}, "run_times": {"this_property": ["r²SCAN DFPT Γ-point phonons, permittivity and Born charges with their ground state (60 atoms, 3×3×3 k-mesh, further k-points of its own for the field's response): 20 min on 16 vCPUs (Intel Xeon).", "r²SCAN single point with Berry-phase polarisation, 7 runs (60 atoms, 36 k-points): 22 to 97 s each on 16 vCPUs, summing to 6.4 min.", "Together these used 7.0 vCPU-hours."]}}